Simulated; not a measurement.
{"formula": "HfIr", "space_group": "Cmcm", "property": "Mössbauer parameters", "of": {"nucleus": "193Ir"}, "method": {"name": "r²SCAN", "program": "dft", "known_error": "These runs use's own PAW data, which differ from the ground state's."}, "notes": ["Spin–orbit coupling is left out, which can move the gradients at and beside Hf and Ir. In our tests it moved some heavy elements' by next to nothing, and Bi's in Bi₂Se₃ by over half."], "caution": "The crystal's structure or ground state is in some doubt; see the notes after the results.", "structure": {"cell": {"a": 3.333, "b": 19.634, "c": 4.361}, "sites": [["Hf", "4c", 0, 0.0606, 0.25], ["Hf", "4c", 0, 0.8052, 0.25], ["Ir", "4c", 0, 0.4434, 0.25], ["Ir", "4c", 0, 0.6679, 0.25]], "relaxed_in": "r²SCAN", "starting_structure": "a calculated one from the Alexandria database"}, "values": {"sites": {"Ir1": {"isomer_shift_mm_per_s": 1.0, "quadrupole_splitting_mm_per_s": 2.81, "Vzz_1e21_V_per_m2": 16.9, "asymmetry": 0.71, "Vzz_axis": "along a"}, "Ir2": {"isomer_shift_mm_per_s": 2.11, "quadrupole_splitting_mm_per_s": 3.65, "Vzz_1e21_V_per_m2": 23.5, "asymmetry": 0.19, "Vzz_axis": "along a"}}, "mean_isomer_shift_mm_per_s": 1.55}, "ground_state": {"method": "r²SCAN", "program": "dft", "energy_above_hull_meV_per_atom": 0, "magnetic_order": "none"}, "notes_on_the_results": {"notes": ["The parameters are for atoms at rest. Velocities are for the γ ray of 73 keV. The splitting has the sign of eQVzz, for the ground level's tabulated quadrupole moment Q of +751 mb (Stone, IAEA, INDC(NDS)-0833, 2021). A site's number counts its element's sites in the structure's order.", "By Löwdin's projections in the DFT code, Ir1's d orbitals hold 8.01 electrons, and dxy + dx²−y² − (dxz + dyz)/2 − dz² is −0.06, with z along the axis of Vzz; Ir2's d orbitals hold 8.01 electrons, and dxy + dx²−y² − (dxz + dyz)/2 − dz² is −0.03, with z along the axis of Vzz. These counts move charge from anions to cations, so they compare only between sites with like neighbours, and to about 0.03 electron. A positive imbalance makes Vzz more positive, but uneven p orbitals, which aren't counted, often outweigh it.", "The isomer shift is against Ir metal, from the density at the nucleus by a straight line that is fitted to the measured shifts of 7 sites. So few sites make the known error itself unsure, and five of them are complex ions, which we calculated in salts of our own choice.", "The remaining notes are on the crystal's structure and ground state.", "Learned potentials relaxed some other structures of this formula and put them higher, and DFT didn't calculate them, so one may still be lower."]}, "run_times": {"this_property": ["r²SCAN single point with electric field gradients (8 atoms, 2,750 k-points): 38 s on 16 vCPUs (Intel Xeon).", "r²SCAN single point with electric field gradients on a coarser k-mesh as a check (8 atoms, 1,280 k-points): 45 s on 4 vCPUs (Intel Xeon).", "r²SCAN single point (8 atoms, 640 k-points): 44 s on 4 vCPUs (AMD EPYC).", "Together these used 16 vCPU-minutes."]}}